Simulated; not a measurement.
{"formula": "EuRu(PO4)2", "space_group": "C2/m", "property": "band gap", "method": {"name": "HSE06, without phonons or spin–orbit coupling", "program": "dft", "known_error": "In our tests HSE06 left no gap in two magnets that are measured to have one of about 1 eV or more."}, "notes": ["The calculation keeps the crystal's symmetry, so it could miss a gap that needs orbitals or charges to order, or atoms to pair.", "Spin–orbit coupling, which is left out, can open a gap in a partly filled 4d or 5d shell.", "The remaining notes are on the crystal's structure and ground state.", "r²SCAN can make the volume of a compound of divalent Eu 5% too small. It also binds trivalent Eu too weakly, by about 0.6 eV for each Eu atom beyond its usual error, in our test against measurement.", "r²SCAN can give a metal moments that are too large, or that the real one lacks, and can choose the wrong order."], "caution": "The crystal's structure or ground state is in some doubt; see the notes after the results.", "values": {"band_gap_eV": 0.0}, "structure": {"cell": {"a": 7.911, "b": 5.251, "c": 7.205, "beta": 93.65}, "sites": [["Eu", "2a", 0, 0, 0], ["Ru", "2c", 0, 0, 0.5], ["P", "4i", 0.3686, 0, 0.7196], ["O", "4i", 0.2456, 0, 0.5473], ["O", "4i", 0.2956, 0, 0.9093], ["O", "8j", 0.0195, 0.2564, 0.2893]], "relaxed_in": "r²SCAN", "starting_structure": "a calculated one from the Open Quantum Materials Database"}, "ground_state": {"method": "r²SCAN", "program": "dft", "energy_above_hull_meV_per_atom": 12, "band_gap_eV": 0.0, "magnetic_order": "antiferromagnetic", "kind_of_order_is_decided_in_this_method": false}, "notes_on_the_results": {"notes": ["The bands touch, cross or nearly do, so any gap is under 0.05 eV.", "The band edges aren't followed once the gap has closed, so how far the bands overlap or have crossed is unknown.", "The remaining notes are on the crystal's structure and ground state.", "Its Eu has a moment of about 6 μB, which marks it as trivalent, or nearly so. The real trivalent ion has no moment in its ground state, since its orbital moment, which is left out here, cancels its spin. r²SCAN also puts its one empty majority-spin 4f level at or just above the Fermi level, which closes any real gap or makes it far too narrow.", "The magnetic order is undecided, since the lowest states are too close to rank with confidence.", "The ground state's Fermi level lies about 0.1 eV below a gap of about 0.3 eV, with 2 holes between them for every 24 atoms. r²SCAN puts europium's filled 4f states too high, which often closes a gap. In that functional the crystal's electrons nearly fill whole bands, so the real one may well be a semiconductor.", "The ground state leaves out spin–orbit coupling, which is strong on Ru, and can change or remove the moments, and with them the order and any gap."]}, "run_times": {"this_property": ["HSE06 single point with band energies, 2 runs (24 atoms, 50 k-points, bands at 12 k-points, spin-polarised): 3.2 to 4.0 min each on 16 vCPUs (Intel Xeon).", "PBEsol+U single point, 6 runs (24 atoms, 9 k-points, spin-polarised): 19 to 36 s each on 4 vCPUs (Intel Xeon), summing to 2.7 min.", "PBEsol+U search for the lowest filling of the orbitals (24 atoms, 9 k-points, spin-polarised, light settings): 8.4 min on 4 vCPUs (Intel Xeon).", "Together these used 2.7 vCPU-hours."]}}